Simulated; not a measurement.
{"formula": "Rb3OBr", "space_group": "Pnma", "property": "electric field gradients and quadrupole couplings", "method": {"name": "r²SCAN+rVV10", "program": "dft", "known_error": "In our tests on 74 crystals, 83 quadrupole couplings of various elements lay typically 10% from the measured ones, and within 25% four times in five, though small ones can be far off."}, "notes": ["The gradients are for atoms at rest. Vzz is the tensor's principal value of largest size. A coupling is the size of eQVzz/h, for the isotope's tabulated quadrupole moment Q (Stone, IAEA, INDC(NDS)-0833, 2021). A site's number counts its element's sites in the structure's order.", "The remaining notes are on the crystal's structure and ground state.", "The gap in r²SCAN+rVV10 is typically 20 to 30% too narrow, by our tests."], "caution": "Some of these results are doubtful; see the notes after them.", "values": {"sites": {"Rb1": {"Vzz_1e21_V_per_m2": 4.28, "asymmetry": 0.28, "isotope": "87Rb", "quadrupole_coupling_size_MHz": 13.8, "highest_NQR_line_MHz": 6.99}, "Rb2": {"Vzz_1e21_V_per_m2": 9.17, "asymmetry": 0.89, "isotope": "87Rb", "quadrupole_coupling_size_MHz": 29.6, "highest_NQR_line_MHz": 16.7}, "Rb3": {"Vzz_1e21_V_per_m2": 4.66, "asymmetry": 0.98, "isotope": "87Rb", "quadrupole_coupling_size_MHz": 15.1, "highest_NQR_line_MHz": 8.64}, "O": {"Vzz_1e21_V_per_m2": 1.5, "asymmetry": 0.31, "isotope": "17O", "quadrupole_coupling_size_MHz": 0.927, "highest_NQR_line_MHz": 0.273}, "Br": {"Vzz_1e21_V_per_m2": -2.63, "asymmetry": 0.45, "Vzz_axis": "along b", "isotope": "79Br", "quadrupole_coupling_size_MHz": 19.6, "highest_NQR_line_MHz": 10.1}}}, "structure": {"cell": {"a": 8.928, "b": 4.317, "c": 16.013}, "sites": [["Rb", "4c", 0.0234, 0.25, 0.0933], ["Rb", "4c", 0.1746, 0.25, 0.4992], ["Rb", "4c", 0.2933, 0.25, 0.7946], ["O", "4c", 0.1687, 0.25, 0.9397], ["Br", "4c", 0.4115, 0.25, 0.1721]], "relaxed_in": "r²SCAN+rVV10", "starting_structure": "a guess, made by putting other elements into another crystal's structure, and relaxing or resizing it with learned potentials"}, "ground_state": {"method": "r²SCAN+rVV10", "program": "dft", "energy_above_hull_meV_per_atom": 0, "magnetic_order": "none"}, "notes_on_the_results": {"notes": ["By Löwdin's projections, Br's p orbital along the axis of Vzz holds 1.93 electrons, and the two across it 1.92 each on average. These counts move charge from anions to cations, so they compare only between sites with like neighbours, and to about 0.03 electron. In our tests an imbalance of under 0.2 electron followed the gradient poorly.", "Where the asymmetry is near 1, Vzz's sign and axis say little."]}, "run_times": {"this_property": ["r²SCAN+rVV10 single point with electric field gradients (20 atoms, 72 k-points): 13 s on 16 vCPUs (Intel Xeon).", "r²SCAN+rVV10 single point (20 atoms, 72 k-points): 31 s on 16 vCPUs (Intel Xeon).", "Together these used 12 vCPU-minutes."]}}